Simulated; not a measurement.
{"material": "amorphous Si₀.₆Hf₀.₄O₂ on GaN", "family": "amorphous insulators on GaN and silicon carbide", "design": {"channel": "GaN", "host": "Si", "guest": "Hf", "share": 0.4, "nitrogen": 0}, "what": "one periodic stack of amorphous Si₀.₆Hf₀.₄O₂ and GaN(0001), with two interfaces", "formula": "Ga120Hf15H18N120O85Si23", "method": "Quenched from the melt with the learned potential PET-MAD, and partly relaxed in r²SCAN with the channel's inner planes held. The barriers use this stack's line-up, HSE06 edges for the channel, and dielectric-dependent PBE0 edges for the vibrating glass. The channel is two mirrored halves, whose backs are capped with hydrogen and face each other across a gap.", "check_against_measurements": {"summary": "Barriers for holes were compared with 18 photoemission values from three groups, mostly of simple oxides on GaN. A change of insulator within one group's values was 0.63 eV off, against 1.03 eV for predicting no change, but among the metal oxides alone it was hardly better than predicting no change. Barriers for electrons failed the same check (1.6 eV off, no better than no change), and oxynitrides, the interface's own dipole and the other properties are unchecked.", "properties": {"barrier for holes": {"bar": "missed, with an error in a change of 0.63 eV, where 0.5 was allowed and predicting no change gives 1.03", "least_change_taken_as_resolved": "0.65 eV"}}, "failed": {"barrier for electrons": "an error in a change of 1.63 eV, against a bar of 0.50 and 1.60 for predicting no change"}}, "known_limit": "Against 12 measured cases on GaN and SiC, ten of this method's conduction edges were within about 0.8 eV, as often high as low. MgO's was about 3 eV too low, and that of an oxide of Al and Ti 1.5 eV too high. So a change in the barrier for electrons between insulators was no better than predicting none.", "caveats": ["By our own rule, a cell is partly crystallised if its cations' strongest Bragg peak is over half a perfect crystal's. Glassy ones have 0.15 to 0.4 of it, and some lie between.", "The hybrid's gaps of these glasses can miss those of real films by about 2 eV either way. Silica's is 9.9 eV against a measured 8.9 (Afanas'ev and Stesmans, 2000), and MgO's barriers on GaN are 2.3 eV for holes and 0.1 for electrons, against a measured 1.2 and 2.8 (Supardan and colleagues, 2019)."], "against_photoemission": "This very pair wasn't compared. In the check's SiO₂ on GaN, the barrier for holes is within 0.1 eV of the median of 2 series of measurements (whose values span 1.2 eV). This design may miss by another amount.", "quench_ps": 13.8, "partly_crystallised": false, "strongest_bragg_peak_of_the_cations": 0.221, "barriers_ev": {"electrons": 3.645, "holes": 1.181}, "r2scan_gap_at_one_k_point_ev": 1.47, "largest_force_left_ev_angstrom": 0.027, "structure_from_learned_potential": {"lattice_angstrom": [[9.567, 5.524, 0.0], [-9.567, 5.524, 0.0], [0.0, 0.0, 47.001]], "sites_fractional": [["Ga", 0.9984, 0.5056, 0.5993], ["Ga", 0.1676, 0.8304, 0.5976], ["Ga", 0.9984, 0.997, 0.5953], ["Ga", 0.1635, 0.3295, 0.5986], ["Ga", 0.3336, 0.6642, 0.5959], ["Ga", 0.3312, 0.1645, 0.5896], ["Ga", 0.494, 0.4965, 0.5983], ["Ga", 0.6655, 0.8242, 0.6008], ["Ga", 0.4969, 0.9933, 0.5959], ["Ga", 0.6588, 0.3236, 0.5949], ["Ga", 0.8316, 0.6608, 0.5916], ["Ga", 0.826, 0.1642, 0.5987], ["N", 0.1664, 0.6641, 0.583], ["N", 0.3331, 0.999, 0.5821], ["N", 0.1649, 0.1668, 0.5819], ["N", 0.3292, 0.4949, 0.5835], ["N", 0.5032, 0.8293, 0.5836], ["N", 0.496, 0.3346, 0.5825], ["N", 0.6635, 0.6597, 0.5833], ["N", 0.8284, 0.9958, 0.5852], ["N", 0.6625, 0.1592, 0.5814], ["N", 0.8275, 0.4921, 0.583], ["N", 0.9994, 0.8278, 0.5833], ["N", 0.9966, 0.3338, 0.5861], ["Ga", 0.1666, 0.6658, 0.5418], ["Ga", 0.3338, 0.9986, 0.5406], ["Ga", 0.1655, 0.1677, 0.5405], ["Ga", 0.3325, 0.499, 0.542], ["Ga", 0.5011, 0.8328, 0.542], ["Ga", 0.5009, 0.3355, 0.5408], ["Ga", 0.665, 0.6663, 0.5415], ["Ga", 0.831, 0.9993, 0.5428], ["Ga", 0.6665, 0.1651, 0.5411], ["Ga", 0.8334, 0.4981, 0.5411], ["Ga", 0.0013, 0.8335, 0.5411], ["Ga", 0.9993, 0.3336, 0.5431], ["N", 0.0, 0.5, 0.5281], ["N", 0.1667, 0.8333, 0.5281], ["N", 0.0, 0.0, 0.5281], ["N", 0.1667, 0.3333, 0.5281], ["N", 0.3333, 0.6667, 0.5281], ["N", 0.3333, 0.1667, 0.5281], ["N", 0.5, 0.5, 0.5281], ["N", 0.6667, 0.8333, 0.5281], ["N", 0.5, 0.0, 0.5281], ["N", 0.6667, 0.3333, 0.5281], ["N", 0.8333, 0.6667, 0.5281], ["N", 0.8333, 0.1667, 0.5281], ["Ga", 0.0, 0.5, 0.4864], ["Ga", 0.1667, 0.8333, 0.4864], ["Ga", 0.0, 0.0, 0.4864], ["Ga", 0.1667, 0.3333, 0.4864], ["Ga", 0.3333, 0.6667, 0.4864], ["Ga", 0.3333, 0.1667, 0.4864], ["Ga", 0.5, 0.5, 0.4864], ["Ga", 0.6667, 0.8333, 0.4864], ["Ga", 0.5, 0.0, 0.4864], ["Ga", 0.6667, 0.3333, 0.4864], ["Ga", 0.8333, 0.6667, 0.4864], ["Ga", 0.8333, 0.1667, 0.4864], ["N", 0.1667, 0.6667, 0.4728], ["N", 0.3333, 1.0, 0.4728], ["N", 0.1667, 0.1667, 0.4728], ["N", 0.3333, 0.5, 0.4728], ["N", 0.5, 0.8333, 0.4728], ["N", 0.5, 0.3333, 0.4728], ["N", 0.6667, 0.6667, 0.4728], ["N", 0.8333, 1.0, 0.4728], ["N", 0.6667, 0.1667, 0.4728], ["N", 0.8333, 0.5, 0.4728], ["N", 0.0, 0.8333, 0.4728], ["N", 1.0, 0.3333, 0.4728], ["Ga", 0.1667, 0.6667, 0.4312], ["Ga", 0.3333, 1.0, 0.4312], ["Ga", 0.1667, 0.1667, 0.4312], ["Ga", 0.3333, 0.5, 0.4312], ["Ga", 0.5, 0.8333, 0.4312], ["Ga", 0.5, 0.3333, 0.4312], ["Ga", 0.6667, 0.6667, 0.4312], ["Ga", 0.8333, 1.0, 0.4312], ["Ga", 0.6667, 0.1667, 0.4312], ["Ga", 0.8333, 0.5, 0.4312], ["Ga", 0.0, 0.8333, 0.4312], ["Ga", 1.0, 0.3333, 0.4312], ["N", 0.0, 0.5, 0.4176], ["N", 0.1667, 0.8333, 0.4176], ["N", 0.0, 0.0, 0.4176], ["N", 0.1667, 0.3333, 0.4176], ["N", 0.3333, 0.6667, 0.4176], ["N", 0.3333, 0.1667, 0.4176], ["N", 0.5, 0.5, 0.4176], ["N", 0.6667, 0.8333, 0.4176], ["N", 0.5, 0.0, 0.4176], ["N", 0.6667, 0.3333, 0.4176], ["N", 0.8333, 0.6667, 0.4176], ["N", 0.8333, 0.1667, 0.4176], ["Ga", 0.0, 0.5, 0.3759], ["Ga", 0.1667, 0.8333, 0.3759], ["Ga", 0.0, 0.0, 0.3759], ["Ga", 0.1667, 0.3333, 0.3759], ["Ga", 0.3333, 0.6667, 0.3759], ["Ga", 0.3333, 0.1667, 0.3759], ["Ga", 0.5, 0.5, 0.3759], ["Ga", 0.6667, 0.8333, 0.3759], ["Ga", 0.5, 0.0, 0.3759], ["Ga", 0.6667, 0.3333, 0.3759], ["Ga", 0.8333, 0.6667, 0.3759], ["Ga", 0.8333, 0.1667, 0.3759], ["N", 0.1667, 0.6667, 0.3623], ["N", 0.3333, 1.0, 0.3623], ["N", 0.1667, 0.1667, 0.3623], ["N", 0.3333, 0.5, 0.3623], ["N", 0.5, 0.8333, 0.3623], ["N", 0.5, 0.3333, 0.3623], ["N", 0.6667, 0.6667, 0.3623], ["N", 0.8333, 1.0, 0.3623], ["N", 0.6667, 0.1667, 0.3623], ["N", 0.8333, 0.5, 0.3623], ["N", 0.0, 0.8333, 0.3623], ["N", 1.0, 0.3333, 0.3623], ["H", 0.3333, 1.0, 0.3406], ["H", 0.1667, 0.1667, 0.3406], ["H", 0.3333, 0.5, 0.3406], ["H", 0.5, 0.8333, 0.3406], ["H", 0.6667, 0.6667, 0.3406], ["H", 0.6667, 0.1667, 0.3406], ["H", 0.8333, 0.5, 0.3406], ["H", 0.0, 0.8333, 0.3406], ["H", 1.0, 0.3333, 0.3406], ["Ga", 0.0005, 0.5057, 0.9984], ["Ga", 0.1692, 0.8352, 0.0005], ["Ga", 0.0034, 0.0047, 0.0038], ["Ga", 0.1714, 0.3414, 0.999], ["Ga", 0.3351, 0.6682, 0.0012], ["Ga", 0.3352, 0.1701, 0.9974], ["Ga", 0.4999, 0.4994, 0.0014], ["Ga", 0.6643, 0.831, 0.0009], ["Ga", 0.5011, 0.0004, 0.9999], ["Ga", 0.6694, 0.3276, 0.0014], ["Ga", 0.8374, 0.673, 0.0014], ["Ga", 0.8415, 0.1683, 0.0003], ["N", 0.1676, 0.6685, 0.0135], ["N", 0.3347, 0.0045, 0.0129], ["N", 0.1709, 0.1754, 0.0135], ["N", 0.3353, 0.5004, 0.0147], ["N", 0.5004, 0.8351, 0.0141], ["N", 0.5031, 0.3328, 0.0131], ["N", 0.668, 0.6646, 0.0141], ["N", 0.8324, 0.9976, 0.0142], ["N", 0.6729, 0.1643, 0.0141], ["N", 0.8314, 0.5022, 0.0132], ["N", 0.0018, 0.835, 0.0151], ["N", 0.006, 0.3415, 0.0128], ["Ga", 0.1665, 0.6666, 0.055], ["Ga", 0.3336, 0.0011, 0.0547], ["Ga", 0.1688, 0.1693, 0.0552], ["Ga", 0.3331, 0.4995, 0.0557], ["Ga", 0.4999, 0.8337, 0.0554], ["Ga", 0.5, 0.3327, 0.0549], ["Ga", 0.6669, 0.6662, 0.0557], ["Ga", 0.8326, 0.9996, 0.0557], ["Ga", 0.6675, 0.1658, 0.0554], ["Ga", 0.8333, 0.5003, 0.0552], ["Ga", 0.0004, 0.833, 0.0561], ["Ga", 0.0015, 0.3351, 0.0547], ["N", 0.0, 0.5, 0.0689], ["N", 0.1667, 0.8333, 0.0689], ["N", 0.0, 0.0, 0.0689], ["N", 0.1667, 0.3333, 0.0689], ["N", 0.3333, 0.6667, 0.0689], ["N", 0.3333, 0.1667, 0.0689], ["N", 0.5, 0.5, 0.0689], ["N", 0.6667, 0.8333, 0.0689], ["N", 0.5, 0.0, 0.0689], ["N", 0.6667, 0.3333, 0.0689], ["N", 0.8333, 0.6667, 0.0689], ["N", 0.8333, 0.1667, 0.0689], ["Ga", 0.0, 0.5, 0.1105], ["Ga", 0.1667, 0.8333, 0.1105], ["Ga", 0.0, 0.0, 0.1105], ["Ga", 0.1667, 0.3333, 0.1105], ["Ga", 0.3333, 0.6667, 0.1105], ["Ga", 0.3333, 0.1667, 0.1105], ["Ga", 0.5, 0.5, 0.1105], ["Ga", 0.6667, 0.8333, 0.1105], ["Ga", 0.5, 0.0, 0.1105], ["Ga", 0.6667, 0.3333, 0.1105], ["Ga", 0.8333, 0.6667, 0.1105], ["Ga", 0.8333, 0.1667, 0.1105], ["N", 0.1667, 0.6667, 0.1241], ["N", 0.3333, 1.0, 0.1241], ["N", 0.1667, 0.1667, 0.1241], ["N", 0.3333, 0.5, 0.1241], ["N", 0.5, 0.8333, 0.1241], ["N", 0.5, 0.3333, 0.1241], ["N", 0.6667, 0.6667, 0.1241], ["N", 0.8333, 1.0, 0.1241], ["N", 0.6667, 0.1667, 0.1241], ["N", 0.8333, 0.5, 0.1241], ["N", 0.0, 0.8333, 0.1241], ["N", 1.0, 0.3333, 0.1241], ["Ga", 0.1667, 0.6667, 0.1658], ["Ga", 0.3333, 1.0, 0.1658], ["Ga", 0.1667, 0.1667, 0.1658], ["Ga", 0.3333, 0.5, 0.1658], ["Ga", 0.5, 0.8333, 0.1658], ["Ga", 0.5, 0.3333, 0.1658], ["Ga", 0.6667, 0.6667, 0.1658], ["Ga", 0.8333, 1.0, 0.1658], ["Ga", 0.6667, 0.1667, 0.1658], ["Ga", 0.8333, 0.5, 0.1658], ["Ga", 0.0, 0.8333, 0.1658], ["Ga", 1.0, 0.3333, 0.1658], ["N", 0.0, 0.5, 0.1794], ["N", 0.1667, 0.8333, 0.1794], ["N", 0.0, 0.0, 0.1794], ["N", 0.1667, 0.3333, 0.1794], ["N", 0.3333, 0.6667, 0.1794], ["N", 0.3333, 0.1667, 0.1794], ["N", 0.5, 0.5, 0.1794], ["N", 0.6667, 0.8333, 0.1794], ["N", 0.5, 0.0, 0.1794], ["N", 0.6667, 0.3333, 0.1794], ["N", 0.8333, 0.6667, 0.1794], ["N", 0.8333, 0.1667, 0.1794], ["Ga", 0.0, 0.5, 0.221], ["Ga", 0.1667, 0.8333, 0.221], ["Ga", 0.0, 0.0, 0.221], ["Ga", 0.1667, 0.3333, 0.221], ["Ga", 0.3333, 0.6667, 0.221], ["Ga", 0.3333, 0.1667, 0.221], ["Ga", 0.5, 0.5, 0.221], ["Ga", 0.6667, 0.8333, 0.221], ["Ga", 0.5, 0.0, 0.221], ["Ga", 0.6667, 0.3333, 0.221], ["Ga", 0.8333, 0.6667, 0.221], ["Ga", 0.8333, 0.1667, 0.221], ["N", 0.1667, 0.6667, 0.2346], ["N", 0.3333, 1.0, 0.2346], ["N", 0.1667, 0.1667, 0.2346], ["N", 0.3333, 0.5, 0.2346], ["N", 0.5, 0.8333, 0.2346], ["N", 0.5, 0.3333, 0.2346], ["N", 0.6667, 0.6667, 0.2346], ["N", 0.8333, 1.0, 0.2346], ["N", 0.6667, 0.1667, 0.2346], ["N", 0.8333, 0.5, 0.2346], ["N", 0.0, 0.8333, 0.2346], ["N", 1.0, 0.3333, 0.2346], ["H", 0.3333, 1.0, 0.2564], ["H", 0.1667, 0.1667, 0.2564], ["H", 0.3333, 0.5, 0.2564], ["H", 0.5, 0.8333, 0.2564], ["H", 0.6667, 0.6667, 0.2564], ["H", 0.6667, 0.1667, 0.2564], ["H", 0.8333, 0.5, 0.2564], ["H", 0.0, 0.8333, 0.2564], ["H", 1.0, 0.3333, 0.2564], ["O", 0.7859, 0.1715, 0.6366], ["O", 0.3601, 0.1672, 0.7476], ["O", 0.4191, 0.8169, 0.6976], ["Si", 0.0276, 0.5932, 0.6671], ["O", 0.4011, 0.898, 0.8311], ["O", 0.903, 0.173, 0.9642], ["Si", 0.639, 0.1569, 0.7101], ["Si", 0.3563, 0.5238, 0.9475], ["O", 0.884, 0.0117, 0.7397], ["Si", 0.6347, 0.1516, 0.6457], ["O", 0.8361, 0.554, 0.7472], ["O", 0.8636, 0.7494, 0.9587], ["Hf", 0.9258, 0.9432, 0.8879], ["Hf", 0.4148, 0.8224, 0.7892], ["O", 0.9477, 0.3527, 0.9215], ["O", 0.5754, 0.8603, 0.7583], ["O", 0.1391, 0.7534, 0.8537], ["Hf", 0.685, 0.5719, 0.8782], ["Si", 0.1806, 0.3499, 0.7182], ["Si", 0.7729, 0.344, 0.8425], ["O", 0.2332, 0.8578, 0.6331], ["O", 0.667, 0.1772, 0.8521], ["O", 0.1663, 0.0178, 0.6838], ["Hf", 0.1648, 0.1727, 0.9368], ["O", 0.2738, 0.5749, 0.8692], ["Si", 0.2683, 0.9018, 0.8454], ["O", 0.0583, 0.9298, 0.9177], ["O", 0.642, 0.7847, 0.9636], ["O", 0.4826, 0.5023, 0.6378], ["O", 0.6959, 0.4301, 0.8542], ["O", 0.5393, 0.613, 0.8667], ["Si", 0.5917, 0.1367, 0.9413], ["O", 0.2223, 0.2993, 0.6885], ["Hf", 0.5953, 0.9709, 0.8516], ["O", 0.9507, 0.8228, 0.7135], ["O", 0.2452, 0.1845, 0.9004], ["O", 0.0105, 0.2794, 0.714], ["O", 0.2171, 0.429, 0.7933], ["O", 0.6875, 0.7774, 0.7169], ["O", 0.7407, 0.0905, 0.7082], ["O", 0.4907, 0.6284, 0.6809], ["O", 0.9789, 0.1398, 0.9141], ["O", 0.1794, 0.1747, 0.7974], ["O", 0.7779, 0.4644, 0.9199], ["O", 0.7961, 0.976, 0.858], ["Si", 0.0302, 0.8678, 0.9495], ["Si", 0.8481, 0.8917, 0.713], ["Hf", 0.0972, 0.5765, 0.87], ["O", 0.2817, 0.5146, 0.7119], ["O", 0.23, 0.6655, 0.8039], ["O", 0.648, 0.2834, 0.9622], ["Si", 0.4938, 0.3238, 0.7552], ["O", 0.5024, 0.8181, 0.8806], ["Hf", 0.08, 0.1157, 0.6662], ["O", 0.335, 0.1994, 0.9588], ["O", 0.9609, 0.5217, 0.962], ["O", 0.4221, 0.388, 0.7767], ["O", 0.0388, 0.4807, 0.7653], ["O", 0.4784, 0.4883, 0.9611], ["O", 0.1663, 0.573, 0.6678], ["O", 0.2117, 0.3661, 0.9555], ["Hf", 0.7458, 0.5042, 0.7105], ["Si", 0.9328, 0.4889, 0.9286], ["O", 0.3315, 0.6519, 0.7588], ["O", 0.6101, 0.3067, 0.7716], ["Si", 0.8822, 0.1918, 0.9308], ["O", 0.608, 0.9129, 0.8115], ["O", 0.2185, 0.9068, 0.7275], ["O", 0.3647, 0.9512, 0.7734], ["O", 0.7303, 0.3127, 0.7226], ["Hf", 0.4762, 0.7175, 0.7232], ["O", 0.7114, 0.5973, 0.674], ["Si", 0.3588, 0.0219, 0.7441], ["O", 0.5481, 0.4179, 0.7264], ["Si", 0.1894, 0.5491, 0.7794], ["O", 0.9851, 0.5817, 0.6334], ["O", 0.192, 0.2854, 0.7475], ["O", 0.8977, 0.5016, 0.6862], ["O", 0.3634, 0.6733, 0.6349], ["O", 0.5133, 0.9878, 0.6362], ["O", 0.3318, 0.636, 0.9636], ["Hf", 0.8209, 0.3868, 0.7673], ["O", 0.0398, 0.0135, 0.6318], ["O", 0.8708, 0.1363, 0.8124], ["O", 0.6793, 0.7726, 0.6375], ["O", 0.9037, 0.0004, 0.6864], ["O", 0.3444, 0.9995, 0.8728], ["Si", 0.1105, 0.8761, 0.702], ["O", 0.8091, 0.3727, 0.8093], ["Si", 0.6075, 0.6347, 0.658], ["Si", 0.429, 0.6472, 0.8827], ["O", 0.6657, 0.613, 0.923], ["O", 0.5017, 0.0057, 0.9613], ["O", 0.2074, 0.9742, 0.8238], ["O", 0.1159, 0.7563, 0.6815], ["O", 0.0483, 0.6084, 0.9083], ["O", 0.0428, 0.009, 0.9652], ["O", 0.8564, 0.9101, 0.8038], ["Si", 0.8745, 0.1526, 0.7289], ["O", 0.3938, 0.5709, 0.9149], ["O", 0.3323, 0.2275, 0.8444], ["O", 0.7848, 0.8792, 0.9176], ["O", 0.6033, 0.2646, 0.6306], ["O", 0.0467, 0.0647, 0.8453], ["O", 0.4997, 0.0578, 0.727], ["Si", 0.8961, 0.0247, 0.829], ["O", 0.9242, 0.4104, 0.8586], ["O", 0.1374, 0.8272, 0.9622], ["O", 0.5169, 0.1867, 0.9181], ["O", 0.5143, 0.3938, 0.8972], ["O", 0.5958, 0.1624, 0.6779], ["O", 0.8589, 0.7555, 0.8742], ["Hf", 0.7618, 0.9912, 0.7804], ["Si", 0.2554, 0.3201, 0.7796], ["Hf", 0.3335, 0.8052, 0.6593], ["O", 0.8264, 0.1869, 0.7592], ["Hf", 0.405, 0.1978, 0.8806], ["O", 0.7139, 0.1207, 0.9254], ["Si", 0.7295, 0.7572, 0.9404], ["Hf", 0.2969, 0.4907, 0.6647], ["O", 0.1735, 0.3208, 0.6376], ["Si", 0.1986, 0.1144, 0.8271], ["Hf", 0.5823, 0.3965, 0.9351]]}, "structure_after_r2scan": {"lattice_angstrom": [[9.567, 5.524, 0.0], [-9.567, 5.524, 0.0], [0.0, 0.0, 47.001]], "sites_fractional": [["Ga", 0.9977, 0.5072, 0.5994], ["Ga", 0.1681, 0.8316, 0.5979], ["Ga", 0.999, 0.9993, 0.5961], ["Ga", 0.1634, 0.3315, 0.5988], ["Ga", 0.3339, 0.6653, 0.5963], ["Ga", 0.3318, 0.1653, 0.5906], ["Ga", 0.4946, 0.498, 0.5984], ["Ga", 0.6656, 0.8249, 0.6008], ["Ga", 0.4976, 0.9944, 0.596], ["Ga", 0.6587, 0.3247, 0.5948], ["Ga", 0.8327, 0.6621, 0.593], ["Ga", 0.8263, 0.1658, 0.5988], ["N", 0.1666, 0.665, 0.5831], ["N", 0.3341, 0.0002, 0.5822], ["N", 0.1659, 0.1683, 0.5822], ["N", 0.3298, 0.4965, 0.5835], ["N", 0.5035, 0.8303, 0.5836], ["N", 0.496, 0.3356, 0.5826], ["N", 0.6647, 0.6608, 0.5835], ["N", 0.8286, 0.9971, 0.5852], ["N", 0.6627, 0.1603, 0.5813], ["N", 0.8273, 0.4935, 0.583], ["N", 0.9998, 0.8299, 0.5838], ["N", 0.9962, 0.3354, 0.5859], ["Ga", 0.1667, 0.6659, 0.5421], ["Ga", 0.334, 0.999, 0.5409], ["Ga", 0.1658, 0.1679, 0.541], ["Ga", 0.3326, 0.4993, 0.5422], ["Ga", 0.5012, 0.8329, 0.5422], ["Ga", 0.5005, 0.3354, 0.5411], ["Ga", 0.6654, 0.6663, 0.5418], ["Ga", 0.831, 0.9995, 0.543], ["Ga", 0.6665, 0.1651, 0.5411], ["Ga", 0.8333, 0.4986, 0.5414], ["Ga", 0.0011, 0.8335, 0.5416], ["Ga", 0.9992, 0.3339, 0.5433], ["N", 0.0, 0.5, 0.5281], ["N", 0.1667, 0.8333, 0.5281], ["N", 0.0, 0.0, 0.5281], ["N", 0.1667, 0.3333, 0.5281], ["N", 0.3333, 0.6667, 0.5281], ["N", 0.3333, 0.1667, 0.5281], ["N", 0.5, 0.5, 0.5281], ["N", 0.6667, 0.8333, 0.5281], ["N", 0.5, 0.0, 0.5281], ["N", 0.6667, 0.3333, 0.5281], ["N", 0.8333, 0.6667, 0.5281], ["N", 0.8333, 0.1667, 0.5281], ["Ga", 0.0, 0.5, 0.4864], ["Ga", 0.1667, 0.8333, 0.4864], ["Ga", 0.0, 0.0, 0.4864], ["Ga", 0.1667, 0.3333, 0.4864], ["Ga", 0.3333, 0.6667, 0.4864], ["Ga", 0.3333, 0.1667, 0.4864], ["Ga", 0.5, 0.5, 0.4864], ["Ga", 0.6667, 0.8333, 0.4864], ["Ga", 0.5, 0.0, 0.4864], ["Ga", 0.6667, 0.3333, 0.4864], ["Ga", 0.8333, 0.6667, 0.4864], ["Ga", 0.8333, 0.1667, 0.4864], ["N", 0.1667, 0.6667, 0.4728], ["N", 0.3333, 1.0, 0.4728], ["N", 0.1667, 0.1667, 0.4728], ["N", 0.3333, 0.5, 0.4728], ["N", 0.5, 0.8333, 0.4728], ["N", 0.5, 0.3333, 0.4728], ["N", 0.6667, 0.6667, 0.4728], ["N", 0.8333, 1.0, 0.4728], ["N", 0.6667, 0.1667, 0.4728], ["N", 0.8333, 0.5, 0.4728], ["N", 0.0, 0.8333, 0.4728], ["N", 1.0, 0.3333, 0.4728], ["Ga", 0.1667, 0.6667, 0.4312], ["Ga", 0.3333, 1.0, 0.4312], ["Ga", 0.1667, 0.1667, 0.4312], ["Ga", 0.3333, 0.5, 0.4312], ["Ga", 0.5, 0.8333, 0.4312], ["Ga", 0.5, 0.3333, 0.4312], ["Ga", 0.6667, 0.6667, 0.4312], ["Ga", 0.8333, 1.0, 0.4312], ["Ga", 0.6667, 0.1667, 0.4312], ["Ga", 0.8333, 0.5, 0.4312], ["Ga", 0.0, 0.8333, 0.4312], ["Ga", 1.0, 0.3333, 0.4312], ["N", 0.0, 0.5, 0.4176], ["N", 0.1667, 0.8333, 0.4176], ["N", 0.0, 0.0, 0.4176], ["N", 0.1667, 0.3333, 0.4176], ["N", 0.3333, 0.6667, 0.4176], ["N", 0.3333, 0.1667, 0.4176], ["N", 0.5, 0.5, 0.4176], ["N", 0.6667, 0.8333, 0.4176], ["N", 0.5, 0.0, 0.4176], ["N", 0.6667, 0.3333, 0.4176], ["N", 0.8333, 0.6667, 0.4176], ["N", 0.8333, 0.1667, 0.4176], ["Ga", 0.0, 0.5, 0.3759], ["Ga", 0.1667, 0.8333, 0.3759], ["Ga", 0.0, 0.0, 0.3759], ["Ga", 0.1667, 0.3333, 0.3759], ["Ga", 0.3333, 0.6667, 0.3759], ["Ga", 0.3333, 0.1667, 0.3759], ["Ga", 0.5, 0.5, 0.3759], ["Ga", 0.6667, 0.8333, 0.3759], ["Ga", 0.5, 0.0, 0.3759], ["Ga", 0.6667, 0.3333, 0.3759], ["Ga", 0.8333, 0.6667, 0.3759], ["Ga", 0.8333, 0.1667, 0.3759], ["N", 0.1667, 0.6667, 0.3623], ["N", 0.3333, 1.0, 0.3623], ["N", 0.1667, 0.1667, 0.3623], ["N", 0.3333, 0.5, 0.3623], ["N", 0.5, 0.8333, 0.3623], ["N", 0.5, 0.3333, 0.3623], ["N", 0.6667, 0.6667, 0.3623], ["N", 0.8333, 1.0, 0.3623], ["N", 0.6667, 0.1667, 0.3623], ["N", 0.8333, 0.5, 0.3623], ["N", 0.0, 0.8333, 0.3623], ["N", 1.0, 0.3333, 0.3623], ["H", 0.3333, 1.0, 0.3406], ["H", 0.1667, 0.1667, 0.3406], ["H", 0.3333, 0.5, 0.3406], ["H", 0.5, 0.8333, 0.3406], ["H", 0.6667, 0.6667, 0.3406], ["H", 0.6667, 0.1667, 0.3406], ["H", 0.8333, 0.5, 0.3406], ["H", 0.0, 0.8333, 0.3406], ["H", 1.0, 0.3333, 0.3406], ["Ga", 0.0009, 0.5061, 0.9987], ["Ga", 0.1694, 0.8358, 1.0], ["Ga", 0.0034, 0.0054, 0.0033], ["Ga", 0.1715, 0.3416, 0.9984], ["Ga", 0.3354, 0.6686, 0.0009], ["Ga", 0.3346, 0.1702, 0.9976], ["Ga", 0.5003, 0.4998, 0.001], ["Ga", 0.6646, 0.8314, 0.0004], ["Ga", 0.5017, 0.0014, 0.9996], ["Ga", 0.6688, 0.3284, 0.0013], ["Ga", 0.8382, 0.6741, 0.0011], ["Ga", 0.8418, 0.1695, 0.0002], ["N", 0.1684, 0.6696, 0.0134], ["N", 0.3353, 0.0045, 0.0128], ["N", 0.1706, 0.1757, 0.0135], ["N", 0.3358, 0.5007, 0.0145], ["N", 0.5011, 0.8358, 0.0138], ["N", 0.5027, 0.3334, 0.0132], ["N", 0.6685, 0.6652, 0.0139], ["N", 0.8325, 0.9982, 0.014], ["N", 0.673, 0.1654, 0.014], ["N", 0.8314, 0.5027, 0.0132], ["N", 0.0023, 0.8359, 0.0149], ["N", 0.0066, 0.3423, 0.013], ["Ga", 0.1667, 0.667, 0.0549], ["Ga", 0.3336, 0.001, 0.0545], ["Ga", 0.1686, 0.1694, 0.055], ["Ga", 0.333, 0.4994, 0.0555], ["Ga", 0.5, 0.8339, 0.0551], ["Ga", 0.4998, 0.3329, 0.0548], ["Ga", 0.667, 0.6662, 0.0554], ["Ga", 0.8326, 0.9996, 0.0554], ["Ga", 0.6675, 0.1659, 0.0553], ["Ga", 0.8331, 0.5004, 0.055], ["Ga", 0.0004, 0.8332, 0.0559], ["Ga", 0.0019, 0.3353, 0.0547], ["N", 0.0, 0.5, 0.0689], ["N", 0.1667, 0.8333, 0.0689], ["N", 0.0, 0.0, 0.0689], ["N", 0.1667, 0.3333, 0.0689], ["N", 0.3333, 0.6667, 0.0689], ["N", 0.3333, 0.1667, 0.0689], ["N", 0.5, 0.5, 0.0689], ["N", 0.6667, 0.8333, 0.0689], ["N", 0.5, 0.0, 0.0689], ["N", 0.6667, 0.3333, 0.0689], ["N", 0.8333, 0.6667, 0.0689], ["N", 0.8333, 0.1667, 0.0689], ["Ga", 0.0, 0.5, 0.1105], ["Ga", 0.1667, 0.8333, 0.1105], ["Ga", 0.0, 0.0, 0.1105], ["Ga", 0.1667, 0.3333, 0.1105], ["Ga", 0.3333, 0.6667, 0.1105], ["Ga", 0.3333, 0.1667, 0.1105], ["Ga", 0.5, 0.5, 0.1105], ["Ga", 0.6667, 0.8333, 0.1105], ["Ga", 0.5, 0.0, 0.1105], ["Ga", 0.6667, 0.3333, 0.1105], ["Ga", 0.8333, 0.6667, 0.1105], ["Ga", 0.8333, 0.1667, 0.1105], ["N", 0.1667, 0.6667, 0.1241], ["N", 0.3333, 1.0, 0.1241], ["N", 0.1667, 0.1667, 0.1241], ["N", 0.3333, 0.5, 0.1241], ["N", 0.5, 0.8333, 0.1241], ["N", 0.5, 0.3333, 0.1241], ["N", 0.6667, 0.6667, 0.1241], ["N", 0.8333, 1.0, 0.1241], ["N", 0.6667, 0.1667, 0.1241], ["N", 0.8333, 0.5, 0.1241], ["N", 0.0, 0.8333, 0.1241], ["N", 1.0, 0.3333, 0.1241], ["Ga", 0.1667, 0.6667, 0.1658], ["Ga", 0.3333, 1.0, 0.1658], ["Ga", 0.1667, 0.1667, 0.1658], ["Ga", 0.3333, 0.5, 0.1658], ["Ga", 0.5, 0.8333, 0.1658], ["Ga", 0.5, 0.3333, 0.1658], ["Ga", 0.6667, 0.6667, 0.1658], ["Ga", 0.8333, 1.0, 0.1658], ["Ga", 0.6667, 0.1667, 0.1658], ["Ga", 0.8333, 0.5, 0.1658], ["Ga", 0.0, 0.8333, 0.1658], ["Ga", 1.0, 0.3333, 0.1658], ["N", 0.0, 0.5, 0.1794], ["N", 0.1667, 0.8333, 0.1794], ["N", 0.0, 0.0, 0.1794], ["N", 0.1667, 0.3333, 0.1794], ["N", 0.3333, 0.6667, 0.1794], ["N", 0.3333, 0.1667, 0.1794], ["N", 0.5, 0.5, 0.1794], ["N", 0.6667, 0.8333, 0.1794], ["N", 0.5, 0.0, 0.1794], ["N", 0.6667, 0.3333, 0.1794], ["N", 0.8333, 0.6667, 0.1794], ["N", 0.8333, 0.1667, 0.1794], ["Ga", 0.0, 0.5, 0.221], ["Ga", 0.1667, 0.8333, 0.221], ["Ga", 0.0, 0.0, 0.221], ["Ga", 0.1667, 0.3333, 0.221], ["Ga", 0.3333, 0.6667, 0.221], ["Ga", 0.3333, 0.1667, 0.221], ["Ga", 0.5, 0.5, 0.221], ["Ga", 0.6667, 0.8333, 0.221], ["Ga", 0.5, 0.0, 0.221], ["Ga", 0.6667, 0.3333, 0.221], ["Ga", 0.8333, 0.6667, 0.221], ["Ga", 0.8333, 0.1667, 0.221], ["N", 0.1667, 0.6667, 0.2346], ["N", 0.3333, 1.0, 0.2346], ["N", 0.1667, 0.1667, 0.2346], ["N", 0.3333, 0.5, 0.2346], ["N", 0.5, 0.8333, 0.2346], ["N", 0.5, 0.3333, 0.2346], ["N", 0.6667, 0.6667, 0.2346], ["N", 0.8333, 1.0, 0.2346], ["N", 0.6667, 0.1667, 0.2346], ["N", 0.8333, 0.5, 0.2346], ["N", 0.0, 0.8333, 0.2346], ["N", 1.0, 0.3333, 0.2346], ["H", 0.3333, 1.0, 0.2564], ["H", 0.1667, 0.1667, 0.2564], ["H", 0.3333, 0.5, 0.2564], ["H", 0.5, 0.8333, 0.2564], ["H", 0.6667, 0.6667, 0.2564], ["H", 0.6667, 0.1667, 0.2564], ["H", 0.8333, 0.5, 0.2564], ["H", 0.0, 0.8333, 0.2564], ["H", 1.0, 0.3333, 0.2564], ["O", 0.7869, 0.1759, 0.6366], ["O", 0.357, 0.1703, 0.748], ["O", 0.4165, 0.8193, 0.6978], ["Si", 0.0259, 0.5998, 0.6669], ["O", 0.3964, 0.8996, 0.8307], ["O", 0.9046, 0.1774, 0.9643], ["Si", 0.6369, 0.1598, 0.7101], ["Si", 0.3588, 0.5264, 0.947], ["O", 0.879, 0.0093, 0.7397], ["Si", 0.6349, 0.1542, 0.6458], ["O", 0.8343, 0.5564, 0.7477], ["O", 0.8639, 0.751, 0.9578], ["Hf", 0.9244, 0.9493, 0.8874], ["Hf", 0.4109, 0.8239, 0.7892], ["O", 0.9556, 0.3607, 0.9221], ["O", 0.5714, 0.8638, 0.7581], ["O", 0.1348, 0.7547, 0.8536], ["Hf", 0.6803, 0.5789, 0.8758], ["Si", 0.179, 0.3507, 0.7177], ["Si", 0.7702, 0.3481, 0.8422], ["O", 0.2335, 0.8618, 0.6332], ["O", 0.659, 0.1819, 0.852], ["O", 0.1562, 0.0216, 0.6847], ["Hf", 0.1667, 0.1743, 0.9362], ["O", 0.2685, 0.5763, 0.8695], ["Si", 0.2638, 0.9032, 0.8452], ["O", 0.0586, 0.9351, 0.9172], ["O", 0.6419, 0.783, 0.9633], ["O", 0.4818, 0.5036, 0.6378], ["O", 0.6959, 0.4386, 0.8524], ["O", 0.5319, 0.6158, 0.8652], ["Si", 0.5935, 0.1419, 0.9411], ["O", 0.2247, 0.302, 0.6883], ["Hf", 0.5905, 0.975, 0.8513], ["O", 0.9451, 0.8205, 0.7142], ["O", 0.2529, 0.1902, 0.9006], ["O", 0.0076, 0.2693, 0.7124], ["O", 0.2162, 0.4313, 0.7936], ["O", 0.6822, 0.7728, 0.7181], ["O", 0.7356, 0.0898, 0.7084], ["O", 0.4891, 0.6316, 0.6807], ["O", 0.9811, 0.1454, 0.914], ["O", 0.1789, 0.1771, 0.797], ["O", 0.7836, 0.4693, 0.9209], ["O", 0.7933, 0.9829, 0.858], ["Si", 0.0304, 0.8712, 0.9488], ["Si", 0.8414, 0.8878, 0.7134], ["Hf", 0.0927, 0.5783, 0.87], ["O", 0.2742, 0.5161, 0.7111], ["O", 0.225, 0.6666, 0.8034], ["O", 0.6466, 0.2869, 0.9623], ["Si", 0.4932, 0.3257, 0.7555], ["O", 0.4989, 0.8214, 0.8805], ["Hf", 0.0696, 0.1192, 0.6677], ["O", 0.3298, 0.1955, 0.9593], ["O", 0.9673, 0.5293, 0.9624], ["O", 0.4223, 0.3918, 0.7767], ["O", 0.0385, 0.4791, 0.7641], ["O", 0.4812, 0.4902, 0.9606], ["O", 0.1662, 0.5826, 0.6669], ["O", 0.2146, 0.3689, 0.9553], ["Hf", 0.746, 0.5078, 0.7111], ["Si", 0.9392, 0.496, 0.9291], ["O", 0.3305, 0.6517, 0.7587], ["O", 0.6087, 0.3057, 0.7715], ["Si", 0.8862, 0.1986, 0.9308], ["O", 0.6048, 0.9179, 0.8114], ["O", 0.2154, 0.9111, 0.7274], ["O", 0.3611, 0.9523, 0.7731], ["O", 0.7311, 0.3157, 0.7223], ["Hf", 0.473, 0.7201, 0.7235], ["O", 0.7101, 0.5996, 0.6742], ["Si", 0.3554, 0.0252, 0.7441], ["O", 0.5483, 0.4193, 0.7266], ["Si", 0.1871, 0.5495, 0.7791], ["O", 0.9813, 0.5865, 0.6331], ["O", 0.1914, 0.2909, 0.7474], ["O", 0.8982, 0.5049, 0.6863], ["O", 0.365, 0.6774, 0.635], ["O", 0.5153, 0.9903, 0.6361], ["O", 0.3354, 0.6389, 0.9634], ["Hf", 0.8205, 0.3886, 0.7673], ["O", 0.0386, 0.0244, 0.6326], ["O", 0.8697, 0.1406, 0.812], ["O", 0.6793, 0.7731, 0.6373], ["O", 0.8912, 0.992, 0.6862], ["O", 0.3417, 0.0013, 0.8726], ["Si", 0.105, 0.879, 0.7023], ["O", 0.8102, 0.3744, 0.8091], ["Si", 0.6056, 0.6357, 0.6582], ["Si", 0.4247, 0.6507, 0.8824], ["O", 0.6674, 0.6181, 0.9213], ["O", 0.5061, 0.0098, 0.9611], ["O", 0.2023, 0.9756, 0.8238], ["O", 0.1108, 0.7624, 0.6811], ["O", 0.0521, 0.6159, 0.9085], ["O", 0.0398, 0.0101, 0.9648], ["O", 0.851, 0.9111, 0.8044], ["Si", 0.8704, 0.1502, 0.7288], ["O", 0.3959, 0.5739, 0.9145], ["O", 0.3301, 0.2294, 0.8442], ["O", 0.786, 0.886, 0.9177], ["O", 0.6013, 0.2651, 0.6303], ["O", 0.0445, 0.0696, 0.845], ["O", 0.4958, 0.0623, 0.7266], ["Si", 0.8935, 0.0295, 0.8291], ["O", 0.9184, 0.4112, 0.8594], ["O", 0.1388, 0.833, 0.9619], ["O", 0.5185, 0.1907, 0.9178], ["O", 0.5219, 0.3988, 0.8958], ["O", 0.5958, 0.1661, 0.6778], ["O", 0.8554, 0.7625, 0.8738], ["Hf", 0.7581, 0.9921, 0.7807], ["Si", 0.2556, 0.3237, 0.7797], ["Hf", 0.3341, 0.809, 0.6594], ["O", 0.8255, 0.1884, 0.7589], ["Hf", 0.4091, 0.2013, 0.8796], ["O", 0.7184, 0.1301, 0.9252], ["Si", 0.7304, 0.7602, 0.9395], ["Hf", 0.2945, 0.4947, 0.6649], ["O", 0.1691, 0.3298, 0.6377], ["Si", 0.1958, 0.1171, 0.8269], ["Hf", 0.5892, 0.4037, 0.9338]]}, "definitions": "The barrier for holes is the channel's valence edge less the insulator's, and that for electrons is the insulator's conduction edge less the channel's. By our own rule, the glass's valence edge passes over one filled level for every 20 anions, which in oxides usually puts it 0.2 to 0.7 eV under the highest, and with nitrogen can put it further. Its conduction edge passes over up to as many empty levels that are spread over fewer than ten atoms.", "run_times": ["r²SCAN and HSE06 on the channel's crystal (4 atoms): 11 s on 16 vCPUs (Intel Xeon).", "melt, quench and vibrations of the glass with PET-MAD, 6 runs (105 atoms): 2,410 to 2,754 s each on 4 vCPUs (AMD EPYC).", "r²SCAN relaxation of the glass in the DFT code, 6 runs (105 atoms): 123 to 707 s each on 16 vCPUs (AMD EPYC, Intel Xeon).", "levels of the glass in the DFT code, once with HSE06 and twice with dielectric-dependent PBE0, 6 runs (105 atoms): 325 to 522 s each on 16 vCPUs (AMD EPYC).", "melt and quench of the insulator on the channel with PET-MAD, 10 runs (291 atoms): 1,073 to 6,388 s each on 16 vCPUs (AMD EPYC, Intel Xeon).", "r²SCAN relaxation of the stack in the DFT code, 10 runs (381 atoms): 471 to 1,426 s each on 16 vCPUs (AMD EPYC, Intel Xeon)."]}